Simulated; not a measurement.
{"formula": "Cs2Pd2NpTe4", "space_group": "C2/m", "property": "electric field gradients and quadrupole couplings", "method": {"name": "r²SCAN+rVV10", "program": "our DFT code", "known_error": "In our tests on 74 crystals, none a known magnet or with a U, 83 quadrupole couplings lay typically 10% from the measured ones, but small ones can be far off, and in four salts with nearly degenerate d orbitals Fe's Mössbauer splittings were mostly 1.6 to 3 times too large."}, "notes": ["The gradients are for atoms at rest. Vzz is the tensor's principal value of largest size. A coupling is the size of eQVzz/h, for the isotope's tabulated quadrupole moment Q (Stone, IAEA, INDC(NDS)-0833, 2021). A site's number counts its element's sites in the structure's order.", "Spin–orbit coupling is left out, which can move the gradients at and beside Np and Te. In our tests it moved some heavy elements' by next to nothing, and Bi's in Bi₂Se₃ by over half.", "The gradient at Pd is what is left of large parts that cancel. In our repeats of gradients over 0.3 × 10²¹ V/m² that passed our other checks, our DFT code's and VASP's sizes differed by over a quarter at 3 of 36 sites of Pd and 12 of 55 of Pt.", "The gradients are those of the magnetic state, whose order, uneven filling of the orbitals or slight distortion can give a site a gradient or an asymmetry that the structure's symmetry forbids. Where it makes a site's atoms differ, the largest is given. An NQR line leaves out the hyperfine field of that order, which would split it.", "The remaining notes are on the crystal's structure and ground state.", "A partly filled 5f shell has several states in r²SCAN, and a calculation can end in one that is up to 0.1 eV per atom above the lowest, with another gap and another ranking of the magnetic orders. In our tests, r²SCAN's volumes for metals with moments on uranium, plutonium or americium ran from 6% too small to 15% too large.", "The ground state's moments on neptunium are the spins alone, without the orbital moments that spin–orbit coupling brings. The real moments on neptunium, and their order, may be quite different, and in many such metals they vanish.", "Spin–orbit coupling, which is left out, splits the 5f bands of neptunium, and DFT can miss strong correlation in them, so the real states at the Fermi level may be quite different.", "r²SCAN+rVV10 can give a metal moments that are too large, or that the real one lacks, and can choose the wrong order."], "caution": "Some of these results are doubtful; see the notes after them.", "structure": {"cell": {"a": 16.031, "b": 4.395, "c": 8.959, "beta": 107.52}, "sites": [["Cs", "4i", 0.1348, 0, 0.5602], ["Pd", "4i", 0.3157, 0, 0.0071], ["Np", "2a", 0, 0, 0], ["Te", "4i", 0.1981, 0, 0.1639], ["Te", "4i", 0.482, 0, 0.2303]], "relaxed_in": "r²SCAN+rVV10", "starting_structure": "a calculated one from the Alexandria database"}, "values": {"sites": {"Cs": {"Vzz_1e21_V_per_m2": -6.99, "asymmetry": 0.19, "Vzz_axis": "at 64° to its shortest bond (to Te)", "isotope": "133Cs", "quadrupole_coupling_size_MHz": 0.58, "highest_NQR_line_MHz": 0.124}, "Pd": {"Vzz_1e21_V_per_m2": -8.28, "asymmetry": 0.89, "isotope": "105Pd", "quadrupole_coupling_size_MHz": 132, "highest_NQR_line_MHz": 35.6}, "Np": {"Vzz_1e21_V_per_m2": null}, "Te1": {"Vzz_1e21_V_per_m2": -24.0, "asymmetry": 0.21}, "Te2": {"Vzz_1e21_V_per_m2": 17.0, "asymmetry": 0.3}}}, "ground_state": {"method": "r²SCAN+rVV10", "program": "our DFT code", "energy_above_hull_meV_per_atom": 76, "magnetic_order": "ferromagnetic", "kind_of_order_is_decided_in_this_method": false}, "notes_on_the_results": {"notes": ["In 10²¹ V/m², Vzz comes out as +9.36 (asymmetry 0.24) at Np. That isn't given as a value, since the f shell may be partly filled, and this calculation can't be relied on for which of its orbitals are filled.", "At Pd, Te1 and Te2, a coarser mesh of k-points may change the gradient by up to a quarter, or by 0.04 × 10²¹ V/m² where it is small.", "Where the asymmetry is near 1, Vzz's sign and axis say little.", "The remaining notes are on the crystal's structure and ground state.", "The magnetic order is undecided, since an order that lay near or below parallel spins in rougher runs has no final run on this structure."]}, "run_times": {"this_property": ["Our DFT code, r²SCAN+rVV10 single point with electric field gradients, 2 runs (18 atoms, spin-polarised): 6.7 min (144 k-points) and 58 min (360 k-points) on 16 vCPUs.", "Our DFT code, r²SCAN+rVV10 single point with electric field gradients, with its SCF unconverged (18 atoms, 144 k-points, spin-polarised): 23 min on 16 vCPUs (Intel Xeon).", "Together these used 23 vCPU-hours."]}}